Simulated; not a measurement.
{"formula": "BiTeI", "space_group": "P3m1", "property": "the optical frequencies, with the atoms that move in each", "method": {"name": "lattice dynamics at Γ, starting from the crystal as relaxed in PBEsol", "program": "our DFT code", "run_in": "PBEsol", "as_run": ["Our DFT code calculated the vibrations at Γ by perturbation theory in PBEsol, for the relaxed crystal."], "in_general": "The harmonic frequencies at the zone centre of the primitive cell are calculated in the ground state's own method and magnetic order, for a metal or an insulator. They leave out the longitudinal shift, anharmonicity and the rest of the zone, so they can't show that a crystal is stable. Against 15 or more crystals' measurements, r²SCAN's and HSE06's highest frequency was typically 2 or 3% off, more if soft. Our DFT code gives the force constants, or VASP the forces on displaced atoms, from which our own scripts take them. The scripts impose the crystal's symmetry and the acoustic sum rule, and find the modes.", "caveats": ["It is sometimes given in P3, a subgroup of this structure's P3m1."]}, "notes": ["Our DFT code calculated the vibrations at Γ by perturbation theory in PBEsol, for the relaxed crystal."], "structure": {"cell": {"a": 4.336, "c": 6.879}, "sites": [["Bi", "1a", 0, 0, 0], ["Te", "1b", "1/3", "2/3", 0.2478], ["I", "1c", "2/3", "1/3", 0.6977]], "relaxed_in": "PBEsol", "starting_structure": "a calculated one from the Materials Project"}, "values": {"lowest_optical_vibration_at_Γ_in_cm⁻¹": 64, "highest_vibration_at_Γ_without_the_longitudinal_shift_in_cm⁻¹": 150}, "notes_on_the_results": {"notes": ["Optical vibrations at Γ in cm⁻¹, each with the element that has the largest share of its kinetic energy: 64 (×2, 67% I), 96 (70% I), 108 (×2, 71% Te), 150 (51% Te). In a polar crystal these are the transverse frequencies.", "Each element's frequency in cm⁻¹, if one of its atoms moved in every primitive cell, all in step, with the other atoms held, as a root mean square over sites and directions: Bi 80, Te 100 and I 68. The root mean square of all the frequencies at Γ, with the three acoustic ones as zero, is 84 cm⁻¹."]}, "run_times": {"this_calculation": ["Our DFT code, PBEsol DFPT Γ-point phonons with their ground state (3 atoms, 240 k-points): 15 s on 4 vCPUs (Intel Xeon)."]}}